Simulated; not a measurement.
{"guest": "N", "face": "MnP-type RhSi(011)", "about": "N in place of Si, from the face inwards. That bears on whether it gathers at the face of a growing film of RhSi, or is buried in it. The face was cut from the crystal with a = 5.57, b = 3.11, c = 6.39 Å, with Si outermost.", "method": "Plane-wave PAW DFT in VASP 6.6.1, with its usual datasets at 450 eV. rev-vdW-DF2 made the structures, from the proposals of the learned potential PET-MAD. RPBE, BEEF-vdW and r²SCAN+rVV10 are single points on those, with all lengths scaled to each one's own lattice. The face is an ideal one, in a small cell with no other defect, and energies are electronic unless they say otherwise. The slab is Rh32Si32, 9.8 Å thick with its lowest 20 atoms held, in a cell of 0.79 nm² by 23.6 Å. Its k-mesh is 3×3 for structures and 4×4 shifted for energies, which are extrapolated from a Gaussian smearing of 0.2 eV, and have a dipole correction. The slab's runs have no spin, and each state was tested for a magnet from one start in rev-vdW-DF2. Against rev-vdW-DF2's, lengths are +0.8% in RPBE, +0.5% in BEEF-vdW, -0.5% in r²SCAN+rVV10. The guest is counted from NH3 less 3/2 H2, in the gas, and the atom that it replaces from solid Si, which needn't be in equilibrium with this compound.", "search": "One Si atom was replaced in each of 4 of its planes. At each site, PET-MAD relaxed 32 starts up to 1.5 Å off the site, and DFT the lowest one or two that stayed within 2.4 Å of it and left the other atoms on theirs. Any structure in which whole planes of the film had slid was set aside, even if lower, since these values are for the unfaulted film. The guest may be lower between the atoms, on top of the face, or where a neighbour has filled the site, none of which is sought here, and nor is any barrier.", "known_errors": ["Our check against measurements, mostly quoted ones, had only lone atoms in pure metals, with no halogen and only two on a lattice site. It added the interstitials' zero-point energies. For the deepest H's energy against the enthalpy of solution in the bulk, in 14 cases (H), rev-vdW-DF2 was off by a mean 0.11 eV (24% of their mean size), and by 21% in the changes between them, which met our mark. The first figure is 42% in RPBE, 52% in BEEF-vdW and 23% in r²SCAN+rVV10. For the face's state against the deepest, beside the enthalpy of segregation, in 15 cases (C, S, Si and H), rev-vdW-DF2 was off by a mean 0.29 eV (23% of their mean size), and by 56% in the changes between them, which missed our mark. The first figure is 25% in RPBE, 25% in BEEF-vdW and 30% in r²SCAN+rVV10. Those on a lattice site were off by 0.70 eV (50%) and 0.75 eV (79%), against measurements that we had marked beforehand as weak.", "In random samples, the differences between a case's states and tops moved by a mean 0.01 eV (1% of their mean size) and at most 0.10 eV, in 174 cases, with two more k-points each way in rev-vdW-DF2. Lone atoms' formation energies then moved by a mean 0.01 eV (1% of their mean size) and at most 0.14 eV, in 171 cases. The Bader charges' grid wasn't tested.", "Our DFT code, a second code with its own datasets, differed on the energies between states and tops by a mean 0.02 eV (1% of their mean size) and at most 0.14 eV, in 122 cases, and in r²SCAN+rVV10 by a mean 0.02 eV (1% of their mean size) and at most 0.15 eV, in 122 cases. It didn't repeat the formation energies.", "On lattice sites, a larger slab moved those differences in rev-vdW-DF2 by a mean 0.11 eV (13% of their mean size) and at most 0.53 eV, in 18 cases, and the formation energies by a mean 0.09 eV (5% of their mean size) and at most 0.59 eV, in 20 cases.", "Between the atoms, a larger slab moved those differences in rev-vdW-DF2 by a mean 0.08 eV (4% of their mean size) and at most 0.37 eV, in 9 cases, and the formation energies by a mean 0.05 eV (4% of their mean size) and at most 0.20 eV, in 9 cases.", "With three times the starts, on the same potential, 1 of 119 states and 1 of 15 tops were new or over 0.05 eV lower."], "sites": [{"site_under_the_outermost_atoms_Å": 0.0, "the_guest_lies": "beside or over the vacancy, rather than in it", "formation_energy_eV": {"rev-vdW-DF2": 3.63, "RPBE": 3.88, "BEEF-vdW": 3.57, "r²SCAN+rVV10": 3.92, "range": "0.35 eV, 9% of their mean size", "signs": "agree"}, "energy_over_that_at_4.2_Å_eV": {"rev-vdW-DF2": -1.0, "RPBE": -1.04, "BEEF-vdW": -0.97, "r²SCAN+rVV10": -0.89, "range": "0.15 eV, 15% of their mean size", "signs": "agree"}, "in_rev-vdW-DF2": {"move_off_the_site_Å": 0.95, "height_over_the_clean_face's_outermost_atoms_Å": -0.12, "nearest_neighbours_Å": {"Si": [1.81], "Rh": [2.02, 2.05]}, "bader_charge_e": -1.18, "largest_move_of_a_film_atom_Å": 0.16, "it_and_its_neighbours_Å": "N 0.00 0.00 -0.12; Si -0.75 -0.95 -1.47; Rh -1.60 1.17 -0.48; Rh 1.55 -1.23 -0.64"}}, {"site_under_the_outermost_atoms_Å": 1.4, "the_guest_lies": "beside or over the vacancy, rather than in it", "formation_energy_eV": {"rev-vdW-DF2": 3.9, "RPBE": 4.11, "BEEF-vdW": 3.8, "r²SCAN+rVV10": 4.09, "range": "0.31 eV, 8% of their mean size", "signs": "agree"}, "energy_over_that_at_4.2_Å_eV": {"rev-vdW-DF2": -0.73, "RPBE": -0.81, "BEEF-vdW": -0.74, "r²SCAN+rVV10": -0.73, "range": "0.08 eV, 11% of their mean size", "signs": "agree"}, "in_rev-vdW-DF2": {"move_off_the_site_Å": 1.3, "height_over_the_clean_face's_outermost_atoms_Å": -0.15, "nearest_neighbours_Å": {"Si": [1.77], "Rh": [1.98, 2.11]}, "bader_charge_e": -1.28, "largest_move_of_a_film_atom_Å": 0.82, "it_and_its_neighbours_Å": "N 0.00 0.00 -0.15; Si 1.41 0.95 -0.65; Rh -1.82 -0.70 -0.52; Rh -0.84 1.89 -0.56"}}, {"site_under_the_outermost_atoms_Å": 2.6, "the_guest_lies": "beside or over the vacancy, rather than in it", "formation_energy_eV": {"rev-vdW-DF2": 4.4, "RPBE": 4.93, "BEEF-vdW": 4.69, "r²SCAN+rVV10": 4.78, "range": "0.53 eV, 11% of their mean size", "signs": "agree"}, "energy_over_that_at_4.2_Å_eV": {"rev-vdW-DF2": -0.24, "RPBE": 0.01, "BEEF-vdW": 0.15, "r²SCAN+rVV10": -0.03, "range": "0.39 eV, 363% of their mean size", "signs": "differ"}, "in_rev-vdW-DF2": {"move_off_the_site_Å": 0.88, "height_over_the_clean_face's_outermost_atoms_Å": -2.4, "nearest_neighbours_Å": {"Rh": [1.96, 1.98, 1.99, 2.0]}, "bader_charge_e": -0.73, "largest_move_of_a_film_atom_Å": 1.06, "it_and_its_neighbours_Å": "N 0.00 0.00 -2.40; Rh 1.01 1.41 -1.48; Rh -0.25 -0.90 -0.66; Rh -1.59 0.22 -3.58; Rh 0.69 -1.67 -3.28"}}, {"site_under_the_outermost_atoms_Å": 4.2, "the_guest_lies": "beside or over the vacancy, rather than in it", "formation_energy_eV": {"rev-vdW-DF2": 4.64, "RPBE": 4.92, "BEEF-vdW": 4.54, "r²SCAN+rVV10": 4.81, "range": "0.38 eV, 8% of their mean size", "signs": "agree"}, "in_rev-vdW-DF2": {"move_off_the_site_Å": 0.88, "height_over_the_clean_face's_outermost_atoms_Å": -4.23, "nearest_neighbours_Å": {"Si": [1.88, 1.9], "Rh": [2.27, 2.29, 2.32]}, "bader_charge_e": -1.5, "largest_move_of_a_film_atom_Å": 0.24, "it_and_its_neighbours_Å": "N 0.00 0.00 -4.23; Si -0.61 -1.03 -2.77; Si -1.57 -0.26 -5.27; Rh -1.71 1.14 -3.27; Rh 0.60 -0.72 -6.31; Rh 1.63 -1.53 -3.61"}}], "doubts": ["Some of these results are doubtful; see the notes after them."], "notes_on_the_results": {"doubts": ["The state at 0.0 Å isn't the lowest that was found. A structure with the guest over 2.4 Å from the site lies 0.47 eV lower, in rev-vdW-DF2 on the structures' mesh, and such structures weren't sought for themselves.", "The state at 2.6 Å has a whole plane of the film shifted sideways by 0.3 Å, so its energy may depend on the slab's size."]}, "run_times": ["rev-vdW-DF2 single points on a crystal at several volumes in VASP, 2 runs (2 to 8 atoms): 395 to 872 s each on 16 vCPUs (AMD EPYC).", "RPBE single points on a crystal at several volumes in VASP, 2 runs (2 to 8 atoms): 23 to 295 s each on 16 vCPUs (AMD EPYC).", "BEEF-vdW single points on a crystal at several volumes in VASP, 2 runs (2 to 8 atoms): 395 to 846 s each on 16 vCPUs (AMD EPYC).", "r²SCAN+rVV10 single points on a crystal at several volumes in VASP, 2 runs (2 to 8 atoms): 367 to 819 s each on 16 vCPUs (AMD EPYC).", "a search with the learned potential PET-MAD, 5 runs (64 atoms): 43 to 78 s each on 16 vCPUs (AMD EPYC, Intel Xeon).", "rev-vdW-DF2 relaxation of a slab in VASP, with the learned potential PET-MAD choosing the steps, 11 runs (64 atoms): 697 to 2,875 s each on 16 vCPUs (AMD EPYC, Intel Xeon).", "rev-vdW-DF2 single point on a slab in VASP, with Bader's charges by critic2, 6 runs (64 atoms): 535 to 868 s each on 16 vCPUs (AMD EPYC, Intel Xeon).", "RPBE, BEEF-vdW and r²SCAN+rVV10 single points on a slab in VASP, 5 runs (64 atoms): 2,163 to 4,086 s each on 16 vCPUs (AMD EPYC, Intel Xeon).", "rev-vdW-DF2 test for spin in VASP, 5 runs (64 atoms): 1,634 to 9,560 s each on 16 vCPUs (AMD EPYC).", "rev-vdW-DF2 relaxation of a molecule, and its single points in four functionals, in VASP, 2 runs (2 to 4 atoms): 132 to 197 s each on 16 vCPUs (AMD EPYC, Intel Xeon)."]}